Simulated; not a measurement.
{"formula": "BaMn(BO3)2", "space_group": "R-3", "property": "lattice thermal conductivity", "of": {"temperature_K": 300}, "method": {"name": "the phonons' Boltzmann equation with three-phonon, four-phonon and isotope scattering but none by spins, and wave-like tunnelling between branches, on forces from r²SCAN+U", "program": "The DFT code, phono3py 4.13 and FourPhonon 1.3, with our own scripts for the force constants", "known_error": "In our test of r²SCAN near 300 K on 44 crystals that are bonded in three dimensions, it lay typically 13% above single crystals' measured values and 50% above polycrystals', and one in ten was off by a factor of 2. None of those was a metal or a magnet, or held hydrogen."}, "notes": ["The crystal is taken as perfectly ordered, and any mixing of its elements on one kind of site, as in a solid solution, would usually lower the conductivity, and greatly if their masses differ widely.", "The conductivity is a mean over directions, for the perfect lattice as it is at 0 K, whether or not that survives to this temperature.", "The force constants were fitted to the forces in 70 randomly displaced supercells, with Born charges found by perturbation theory with PBEsol+U, on the crystal as relaxed in that, with a U of 3.9 eV on Mn.", "The forces are those of the antiferromagnetic state that was calculated, at 0 K. Heat that the spins carry is left out, and so is their scattering of phonons. That scattering would lower the lattice's part, above all where the spins are disordered. In our test at 300 K, MnF₂, MnO and MnTe, and NiO and Fe₂O₃ with a U, came out at 0.7 to 1.4 times their measured conductivities, but Cr₂O₃ at 3.4 times.", "The strongest bonds set the cubic forces' share, which says little of a loosely held atom.", "The carriers' medians are weighted by the heat that each mode carries, and that of the free path needn't be the product of the other two. These medians follow whichever modes still carry the heat, so more scattering can raise them.", "The carriers' speed along a direction is only its part that way, and the figures that name no direction are of the mean.", "Branches are counted from the lowest at each wavevector.", "The phonons' mesh has 1,089 wavevectors, and a listed mode's share of the heat is that of all its equivalent wavevectors together. The modes nearest Γ also stand for the longer waves that the mesh misses, so their shares, and those of the lowest frequencies, depend on the mesh.", "Tunnelling between branches is in the conductivity, and is left out of the shares of the heat and of the medians.", "The heat capacity and the diffusivity too are the vibrations' alone.", "Wavevectors q are in the reciprocal axes of the conventional cell.", "The remaining notes are on the crystal's structure and ground state.", "In our tests on oxides, the gap in r²SCAN with a U missed measured ones by 0.5 eV on average, and was about as often too wide as too narrow.", "r²SCAN+U can choose the wrong magnetic order, or give one to a crystal that really has none."], "caution": "The crystal's structure or ground state is in some doubt; see the notes after the results.", "values": {"conductivity_W_per_m_K": 6.7, "conductivity_by_axis_W_per_m_K": {"a": 8.4, "b": 8.4, "c": 3.3}, "isotopically_pure_conductivity_W_per_m_K": 6.7, "conductivity_in_100_nm_grains_W_per_m_K": 4.4, "conductivity_by_axis_within_one_100_nm_grain_W_per_m_K": {"a": 5.8, "b": 5.8, "c": 1.7}, "frequency_below_which_heat_is_carried_in_100_nm_grains_cm-1": {"50%": 102, "90%": 330}, "percent_of_heat_by_the_lowest_three_branches_in_100_nm_grains": 49, "lattice_thermal_diffusivity_mm2_per_s": 3.0, "isochoric_heat_capacity_MJ_per_m3_K": 2.23, "heat_carriers": {"median_free_path_nm": 37, "median_speed_km_per_s": 3.1, "median_lifetime_ps": 13, "percent_of_heat_capacity_that_carries_half_the_heat": 0.85}, "heat_carriers_along_the_best_direction": {"median_speed_km_per_s": 2.6, "median_lifetime_ps": 9.1, "percent_of_heat_capacity_that_carries_half_the_heat": 0.88}, "heat_carriers_along_the_worst_direction": {"median_speed_km_per_s": 2.2, "median_lifetime_ps": 22, "percent_of_heat_capacity_that_carries_half_the_heat": 0.15}, "frequency_below_which_heat_is_carried_cm-1": {"50%": 58, "90%": 306}, "percent_of_heat_by_frequency_cm-1": {"0 to 50": 31, "50 to 100": 35, "100 to 150": 9, "150 to 200": 7, "200 to 250": 5, "250 to 300": 3, "300 to 350": 5, "350 to 400": 2, "over 400": 4}, "percent_of_heat_by_branch": {"1": 21, "2": 25, "3": 20, "4": 3, "5": 7, "6": 4, "7 to 30": 21}, "modes_that_carry_the_most_heat": [{"branch": 3, "at": "q = (1/11, 0, 0)", "equivalent_wavevectors": 6, "frequency_cm-1": 54, "speed_km_per_s": 6.8, "lifetime_ps": 30, "percent_of_heat": 7.8}, {"branch": 2, "at": "q = (1/11, 0, 0)", "equivalent_wavevectors": 6, "frequency_cm-1": 34, "speed_km_per_s": 4.5, "lifetime_ps": 52, "percent_of_heat": 5.9}, {"branch": 2, "at": "q = (1/11, 0, 1/3)", "equivalent_wavevectors": 6, "frequency_cm-1": 30, "speed_km_per_s": 3.8, "lifetime_ps": 54, "percent_of_heat": 3.7}, {"branch": 3, "at": "q = (0, 0, 1/3)", "equivalent_wavevectors": 2, "frequency_cm-1": 33, "speed_km_per_s": 5.0, "lifetime_ps": 68, "percent_of_heat": 3.1}, {"branch": 2, "at": "q = (0, 1/11, 1/3)", "equivalent_wavevectors": 6, "frequency_cm-1": 40, "speed_km_per_s": 4.8, "lifetime_ps": 27, "percent_of_heat": 3.0}, {"branch": 3, "at": "q = (0, 1/11, 1/3)", "equivalent_wavevectors": 6, "frequency_cm-1": 57, "speed_km_per_s": 5.8, "lifetime_ps": 18, "percent_of_heat": 2.9}, {"branch": 1, "at": "q = (1/11, 0, 1/3)", "equivalent_wavevectors": 6, "frequency_cm-1": 27, "speed_km_per_s": 3.0, "lifetime_ps": 59, "percent_of_heat": 2.5}, {"branch": 3, "at": "q = (1/11, 0, 1/3)", "equivalent_wavevectors": 6, "frequency_cm-1": 64, "speed_km_per_s": 6.1, "lifetime_ps": 13, "percent_of_heat": 2.2}], "heat_capacity_weighted_anharmonic_linewidth_percent_of_frequency": 1.6, "cubic_forces_at_classical_thermal_displacements_percent_of_harmonic": 14, "four_phonon_percent_of_heat_carrying_phonons_scattering": 10, "tunnelling_percent_of_conductivity": 4}, "structure": {"cell": {"a": 4.866, "c": 17.244}, "sites": [["Ba", "3a", 0, 0, 0], ["Mn", "3b", 0, 0, 0.5], ["B", "6c", 0, 0, 0.225], ["O", "18f", 0.0217, 0.4296, 0.8975]], "relaxed_in": "r²SCAN+U (U = 1.7 eV on Mn)", "starting_structure": "a calculated one from the Alexandria database"}, "ground_state": {"method": "r²SCAN+U", "program": "dft", "energy_above_hull_meV_per_atom": 21, "magnetic_order": "antiferromagnetic", "kind_of_order_is_decided_in_this_method": false}, "notes_on_the_results": {"notes": ["The conductivity would be 12% higher without four-phonon scattering, and 2% lower in the relaxation-time approximation.", "Our own correction for the longest sound waves, which phono3py's mesh samples poorly, gives 14% of the conductivity.", "The grains' walls are taken to scatter every phonon. The conductivity in grains includes 0.24 W/(m K) of tunnelling, which was calculated again with the walls' scattering added to the modes' widths. The values by axis within one grain include tunnelling.", "Tunnelling isn't calculated again for the mean values without four-phonon scattering and with one isotope of each element, but is held at 0.27 W/(m K).", "By the fitted force constants, the lowest optical mode at Γ is 106 cm⁻¹, moving the atoms mostly perpendicular to c, with 54% of its kinetic energy on Ba, 28% on O and 14% on Mn; and the lowest mode of the waves that double the cell, at q = (0, 0, 3/2), is 65 cm⁻¹, moving the atoms mostly perpendicular to c, with 88% of its kinetic energy on Ba and 11% on O. A mode can be low because its atoms are heavy, so these shares needn't show which atom is held most loosely.", "A separate calculation of its harmonic spectrum, by frozen waves, found no imaginary mode at its own wavevectors.", "The remaining notes are on the crystal's structure and ground state.", "The magnetic order is undecided, since the lowest states are too close to rank with confidence.", "The gap depends on the order: in r²SCAN+U and on the same k-points, another state, with a net moment of 3.0 μB per formula unit, has a gap that is 0.08 eV narrower."]}, "run_times": {"this_property": ["Drawing of randomly displaced supercells: 2 s on 4 vCPUs (AMD EPYC).", "r²SCAN+U single point, 74 runs (spin-polarised): from 7 s (60 atoms, 4 k-points) to 40 s (100 atoms, 2×2×2 k-mesh) on 16 vCPUs, summing to 18 min.", "PBEsol+U single point (20 atoms, 49 k-points, spin-polarised): 8 s on 4 vCPUs (AMD EPYC).", "PBEsol+U single point (20 atoms, 200 k-points, spin-polarised): 9 s on 16 vCPUs (AMD EPYC).", "PBEsol+U relaxation (20 atoms, 49 k-points, spin-polarised, 6 steps): 9 s on 16 vCPUs (AMD EPYC).", "PBEsol+U single point with band energies, 2 runs (20 atoms, 200 k-points, spin-polarised): 11 s (bands at 26 k-points) and 18 s (bands at 68 k-points) on 16 vCPUs (AMD EPYC).", "PBEsol+U DFPT permittivity and Born charges with their ground state (20 atoms, 98 k-points, further k-points of its own for the field's response, spin-polarised): 30 s on 16 vCPUs (AMD EPYC).", "phono3py and FourPhonon, phonon Boltzmann transport with three-phonon scattering and randomly sampled four-phonon processes, after a fit of force constants to given forces (10 atoms, 1,089 three-phonon q-points): 4.6 min on 16 vCPUs (AMD EPYC).", "Together these used 6.5 vCPU-hours."]}}